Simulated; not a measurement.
{"formula": "Nd3Ni6Si2", "space_group": "Im-3m", "property": "plasma frequency and Fermi velocity", "method": {"name": "r²SCAN", "program": "Our DFT code and BoltzTraP2 26.3.1", "known_error": "In our tests on 28 metals, its plasma frequencies missed the measured ones by 13% in the median and were mostly too high, most of all in the magnets Fe and FeSn, at 1.7 and 2.6 times the measured."}, "notes": ["BoltzTraP2 interpolated the bands from 413 irreducible k-points. The sums over the Fermi surface are at 300 K, without spin–orbit coupling. The plasma frequency is Drude's, unscreened. All electrons are taken to have one mean free path λ, which isn't calculated. Correlations that make electrons heavier are left out.", "The remaining notes are on the crystal's structure and ground state.", "Nd is calculated as trivalent, with its 4f electrons held in the core, so their moment and levels are left out. Its PAW file is pslibrary's, regenerated with an added f projector that was set by agreement with VASP."], "values": {"plasma_frequency_eV": 1.37, "rms_fermi_velocity_1e5_m_per_s": 1.92, "resistivity_times_mean_free_path_1e-16_ohm_m2": 58.4}, "structure": {"cell": {"a": 8.892}, "sites": [["Nd", "12e", 0.2869, 0, 0], ["Ni", "24h", 0, 0.3293, 0.3293], ["Si", "8c", 0.25, 0.25, 0.25]], "relaxed_in": "r²SCAN", "starting_structure": "a calculated one from the Materials Project"}, "ground_state": {"method": "r²SCAN", "program": "our DFT code", "energy_above_hull_meV_per_atom": 33, "magnetic_order_without_4f_moments": "none"}, "notes_on_the_results": {"notes": ["On their own k-mesh, these sums have 0.31 states per eV and atom at the Fermi level."]}, "run_times": {"this_property": ["Our DFT code, r²SCAN single point with band energies (22 atoms, 5×5×5 k-mesh, bands at 16 k-points): 24 s on 4 vCPUs (AMD EPYC).", "Our DFT code, r²SCAN single point with band energies, 8 runs (22 atoms, 5×5×5 k-mesh): from 11 s (bands at 35 k-points) to 73 s (bands at 320 k-points) on 16 vCPUs (AMD EPYC), summing to 5.9 min.", "BoltzTraP2, band interpolation and Boltzmann transport, 5 runs (22 atoms, 11 bands): from 5 s (16 irreducible k-points) to 8 s (413 irreducible k-points) on 4 vCPUs (AMD EPYC), summing to 28 s.", "Together these used 98 vCPU-minutes."]}}